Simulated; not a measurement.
{"material": "amorphous Hf₅₁Ta₂₆Al₁₅Zr₈ oxide", "family": "optical oxide films and glasses", "design": {"base": "Hf", "second": "Al", "second_percent": 15, "third": "Zr", "third_percent": 8, "fourth": "Ta", "fourth_percent": 26}, "nominal_atomic_percent": {"Al": 4.91, "Hf": 16.69, "O": 67.27, "Ta": 8.51, "Zr": 2.62}, "method": "The learned potential PET-MAD-S 1.6 cooled 6 melts of about 102 atoms (starting temperature 4400 to 4500 K) at 97 to 99 K/ps, with its pressure corrected to DFT's, to 45% of their starting temperature, and then to 300 K in a few ps. r²SCAN+rVV10 then relaxed each glass's atoms and volume at 0 K. Springs kept the hot anions from pairing. So fast a quench leaves more disorder than a real glass has, and the composition may really crystallise or unmix. VASP then calculated the cells in r²SCAN+rVV10 at one k-point, without spin. A cell counts as relaxed if no force is over 0.15 eV/Å. A learned potential proposes how the ions follow a strain or a field, and directions in which it slides are pinned. That can leave one cell's modulus a fifth too high. The moduli are Voigt's averages, an upper bound. Neighbours are counted within 1.32 times the cation's usual distance to its three nearest anions, and their means are over the cations. The mean bond length averages each kind of bond's median. The formation energy is from the elements' crystals and molecules, whose runs had their own cutoff and k-meshes, with no correction. The electrons' responses are plain r²SCAN's. The spectrum is of independent electrons on a finer mesh, with the empty bands raised by HSE06's shift. Tauc's line is fitted where α is 30,000 to 200,000 per cm, and no gap is given where it ends well below the cells' lowest transitions. The index is at 633 nm, from ε∞ in a finite field, with that spectrum's dispersion.", "check_against_measurements": {"summary": "Against measurements on dense films and bulk glasses of oxides and oxynitrides, this method's mean error, and its root-mean-square error in a change, were: density 1% low and 5% (45 cases); Young's modulus 18% low and 21% (29 cases); index 1% high and 3% (34 cases); dielectric constant κ 3% low and 37% (76 cases); Tauc gap 13% low and 23% (31 cases, and 1 with no value). Over amorphous materials of all sorts, they were 1% high and 2% for 50 bond lengths, and 1% high and 13% for 53 coordination numbers. No formation energy or thermal conductivity was compared.", "properties": {"density": {"bar": "met", "least_change_taken_as_resolved": "12%"}, "Young's modulus": {"bar": "missed, with an error in a change of 21% (23% among films), against a bar of 11% and 64% for predicting no change", "least_change_taken_as_resolved": "26%"}, "refractive index": {"bar": "missed, with an error in a change of 4.1% among films, against a bar of 3.5% and 19% for predicting no change", "least_change_taken_as_resolved": "7%"}, "dielectric constant κ": {"bar": "missed, with an error in a change of 37% (45% among films), against a bar of 15% and 90% for predicting no change", "least_change_taken_as_resolved": "57%"}, "Tauc gap": {"bar": "missed, with an error in a change of 23%, against a bar of 9% and 39% for predicting no change", "least_change_taken_as_resolved": "26%"}, "mean bond length": {"bar": "missed, with an error in a change of 2.7% among films, against a bar of 2% and 22% for predicting no change", "least_change_taken_as_resolved": "4%"}, "mean coordination number": {"bar": "missed, with an error in a change of 13% (15% among films), against a bar of 10% and 69% for predicting no change", "least_change_taken_as_resolved": "17%"}}}, "density_g_per_cm3": {"mean": 8.001, "standard_error": 0.1, "cells": 6}, "youngs_modulus_gpa": {"mean": 130.239, "standard_error": 6.083, "cells": 6}, "refractive_index": {"mean": 2.056, "standard_error": 0.017, "cells": 4}, "static_dielectric_constant": {"mean": 17.349, "standard_error": 0.884, "cells": 4}, "tauc_gap_ev": {"mean": 4.965, "standard_error": 0.12, "cells": 4}, "mean_coordination": {"mean": 6.1, "standard_error": 0.086, "cells": 6}, "mean_bond_length_angstrom": {"mean": 2.048, "standard_error": 0.004, "cells": 6}, "formation_energy_ev_per_atom": {"mean": -3.452, "standard_error": 0.006, "cells": 6}, "reuss_lower_bound_on_youngs_modulus_gpa": 118.575, "neighbours": {"Al": {"O": {"number": 4.833, "median_distance_angstrom": 1.83}}, "Hf": {"O": {"number": 6.529, "median_distance_angstrom": 2.114}}, "O": {"Al": {"number": 0.353, "median_distance_angstrom": 1.83}, "Hf": {"number": 1.62, "median_distance_angstrom": 2.114}, "Ta": {"number": 0.742, "median_distance_angstrom": 1.983}, "Zr": {"number": 0.253, "median_distance_angstrom": 2.115}}, "Ta": {"O": {"number": 5.865, "median_distance_angstrom": 1.983}}, "Zr": {"O": {"number": 6.5, "median_distance_angstrom": 2.115}}}, "spectrum": {"note": "Near and below the gap it includes the defect states that so fast a quench leaves.", "photon_energy_ev": [4.0, 4.5, 5.0, 5.5, 6.0, 6.5, 7.0, 7.5, 8.0], "epsilon_2": [0.0, 0.001, 0.046, 0.374, 1.216, 2.572, 3.804, 4.495, 4.85]}, "notes_on_the_results": {"remarks": ["HSE06's highest filled and lowest empty levels at Γ, which may be a defect's, lie 4.86, 5.00, 4.52, 5.01 eV apart in the cells. It puts the six levels on each side of the gap 1.10 eV further apart, on average, than r²SCAN does.", "Tauc's line is fitted to the cells' mean r²SCAN spectrum of independent electrons, raised by that much, where α is 30,000 to 200,000 cm⁻¹. α first reaches 10,000 cm⁻¹ at 5.20 eV and 100,000 cm⁻¹ at 5.85 eV.", "The cells' own indices are 2.050, 2.037, 2.104, 2.031, and those cells' mean density is 7.926 g/cm³."]}, "run_times": ["melt and quench on the learned potential PET-MAD-S 1.6 (with VASP's single points, to correct its pressure), 6 runs (97 to 104 atoms): 4,900 to 7,391 s each on 4 vCPUs (AMD EPYC).", "r²SCAN+rVV10 relaxation in VASP, 6 runs (97 to 104 atoms): 481 to 2,062 s each on 16 vCPUs (AMD EPYC, Intel Xeon).", "r²SCAN response to a field in VASP, 4 runs (97 to 104 atoms): 928 to 2,344 s each on 16 vCPUs (AMD EPYC, Intel Xeon).", "r²SCAN+rVV10 force constants in VASP, 4 runs (97 to 104 atoms): 435 to 1,098 s each on 16 vCPUs (AMD EPYC, Intel Xeon).", "r²SCAN+rVV10 elastic constants in VASP, 6 runs (97 to 104 atoms): 991 to 1,430 s each on 16 vCPUs (AMD EPYC, Intel Xeon).", "HSE06 levels in VASP, 4 runs (97 to 104 atoms): 206 to 369 s each on 16 vCPUs (AMD EPYC, Intel Xeon).", "r²SCAN optical spectrum in VASP, 4 runs (97 to 104 atoms): 589 to 806 s each on 16 vCPUs (AMD EPYC, Intel Xeon)."]}